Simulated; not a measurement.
{"formula": "KCr4O8", "space_group": "I4/m", "property": "magnetic ordering temperature, exchange couplings and magnons", "method": {"name": "r²SCAN linear response, with a classical Monte Carlo", "program": "The DFT code and UppASD 6.0.2"}, "notes": ["The spins are turned slightly, with all the electrons free to relax, and the energy is mapped on E = −Σ J e·e over pairs of unit vectors, so a positive J favours parallel spins.", "The response leaves out the U with which the crystal was relaxed.", "The Curie–Weiss temperature is much rougher than an ordering temperature, and can have the wrong sign where couplings compete.", "A coupling's neighbours are the number of such pairs that an atom of its first site has, on average.", "The remaining notes are on the crystal's structure and ground state.", "r²SCAN+U can choose the wrong magnetic order, or give one to a crystal that really has none."], "caution": "Some of these results are doubtful; see the notes after them.", "values": {"curie_temperature_K": 474, "mean_field_temperature_K": 785, "curie_weiss_temperature_K": 785, "model_keeps_the_order": true, "magnon_bandwidth_meV": 277, "spin_wave_stiffness_meV_Å2": 187, "exchange_stiffness_pJ_per_m": 4.8, "mean_spins_with_what_they_induce_μB": {"Cr": 2.25}, "chief_couplings": [{"pair": "Cr–Cr", "distance_Å": 2.94, "neighbours": 2, "J_meV": 25.8}, {"pair": "Cr–Cr", "distance_Å": 2.94, "neighbours": 2, "J_meV": 12.1}, {"pair": "Cr–Cr", "distance_Å": 3.42, "neighbours": 4, "J_meV": 33.2}, {"pair": "Cr–Cr", "distance_Å": 4.37, "neighbours": 1, "J_meV": 3.4}, {"pair": "Cr–Cr", "distance_Å": 5.1, "neighbours": 2, "J_meV": -2.2}, {"pair": "Cr–Cr", "distance_Å": 5.1, "neighbours": 2, "J_meV": 0.3}, {"pair": "Cr–Cr", "distance_Å": 5.39, "neighbours": 4, "J_meV": -0.9}, {"pair": "Cr–Cr", "distance_Å": 5.89, "neighbours": 2, "J_meV": -1.5}, {"pair": "Cr–Cr", "distance_Å": 5.89, "neighbours": 4, "J_meV": 0.1}]}, "measured": ["The measured magnetic order is ferromagnetic, at low temperature (quoted by Arévalo‐López et al., Advanced Science, 2025).", "The measured Curie temperature is 180 K (quoted by Arévalo‐López et al., Advanced Science, 2025).", "A real order can be non-collinear, or repeat over a longer distance than any of the few arrangements that are calculated.", "Measured: Curie temperature 180 K (hollandite)."], "structure": {"cell": {"a": 9.766, "c": 2.945}, "sites": [["K", "2a", 0, 0, 0], ["Cr", "8h", 0.1524, 0.3361, 0], ["O", "8h", 0.0396, 0.6626, 0], ["O", "8h", 0.2975, 0.6542, 0]], "relaxed_in": "r²SCAN+U (U = 1 eV on Cr)", "starting_structure": "a calculated one from the Materials Project"}, "ground_state": {"method": "r²SCAN+U", "program": "dft", "energy_above_hull_meV_per_atom": 8, "magnetic_order": "ferromagnetic"}, "notes_on_the_results": {"notes": ["An oxide or a halide without a gap is often a false metal, whose couplings can be far from the real crystal's.", "In this calculation it is a metal.", "All of one atom's couplings add up to: Cr +203 meV. The model fades them out between 12 and 24 Å, and each sum is of the faded ones, though the chief couplings are given whole.", "In the model this order is stable against every small turn, so no spiral, canting or other order lies lower.", "The magnons are from linear spin-wave theory without anisotropy. Their stiffness is the geometric mean of three principal values that run from 150 to 290 meV Å². The higher magnons would be broadened by the electrons' spin flips.", "The response is on a k-mesh of 625 points, with a smearing of 0.1 eV.", "A metal's distant couplings converge slowly. In our test on 142 metals of up to 16 atoms, by the force theorem, a k-mesh 1.5 times as fine, with the couplings faded out by 36 Å, changed the mean-field temperature by a median 1%. It changed those stiffnesses and magnon speeds that we would give as values by a median 3%, and one in ten by over 14%, and it reversed the order's stability against small turns in 9 of the metals.", "The remaining notes are on the crystal's structure and ground state.", "The crystal comes out as a metal with its U, which suits insulators: a U favours moments, and an order of charges or orbitals that would open a gap can be missed."]}, "run_times": {"this_property": ["r²SCAN single point (13 atoms, 96 k-points, spin-polarised, light settings): 15 s on 4 vCPUs (AMD EPYC).", "r²SCAN single point with exchange couplings (13 atoms, 625 k-points, spin-polarised): 5.2 min on 4 vCPUs (Intel Xeon).", "UppASD, classical Heisenberg Monte Carlo temperature scan with the model's ground state and spin waves (4 spins and 3,304 couplings per cell, supercells of some thousands of spins): 6.1 min on 2 vCPUs (AMD EPYC).", "Together these used 34 vCPU-minutes."]}}